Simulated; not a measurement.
{"formula": "Sr2ZrIrO6", "space_group": "Fm-3m", "property": "Bader charges", "method": {"name": "r²SCAN, with Bader's analysis of the density", "program": "our DFT code", "known_error": "In our tests on over 100 crystals, our DFT code's and VASP's mean charges of an element differed by 0.01 e in the median, and by about 0.3 e at most, in perchlorates, where our DFT code's match a calculation with all the electrons."}, "notes": ["A Bader charge is not an oxidation state: in a salt it's usually smaller, and in an alloy it also counts how the atoms share the space.", "Our own script averages the atoms' charges, and gives any maximum of the density on a bond between two like atoms of a non-metal or metalloid to those atoms.", "Electrons between the atoms, as in an electride, count as an atom's unless the density has a maximum there.", "The values leave out spin–orbit coupling.", "The remaining notes are on the crystal's structure and ground state.", "Without a U, r²SCAN can turn an insulating oxide or halide with moments into a metal.", "The magnetic orders were compared without spin–orbit coupling, which is strong on Ir, and can change which is lowest.", "r²SCAN can give a metal moments that are too large, or that the real one lacks, and can choose the wrong order."], "caution": "The crystal's structure or ground state is in some doubt; see the notes after the results.", "values": {"mean_charges_e": {"Sr": 1.64, "Zr": 2.58, "Ir": 1.83, "O": -1.28}, "mean_basin_volumes_Å3": {"Sr": 16.6, "Zr": 9.6, "Ir": 11.5, "O": 12.9}}, "structure": {"cell": {"a": 8.074}, "sites": [["Sr", "8c", 0.25, 0.25, 0.25], ["Zr", "4a", 0, 0, 0], ["Ir", "4b", 0.5, 0.5, 0.5], ["O", "24e", 0.2547, 0, 0]], "relaxed_in": "r²SCAN", "starting_structure": "a calculated one from the Alexandria database"}, "ground_state": {"method": "r²SCAN", "program": "our DFT code", "energy_above_hull_meV_per_atom": 10, "magnetic_order": "ferromagnetic"}, "notes_on_the_results": {"notes": ["The remaining notes are on the crystal's structure and ground state.", "The crystal lies 10 meV per atom above another structure of this formula, one built by analogy with a form of Sr₂LuIrO₆, in space group P2_1/c.", "The Ir ions lie on a symmetry axis and, by a rough count from the net moment, may have their d level partly filled. Uniform strains that split it led to no clearly lower state, but no run started from a Jahn–Teller distortion that alternates from ion to ion. So r²SCAN could have missed a gap that needs such a distortion, or an order of the orbitals or charges.", "Spin–orbit coupling takes the ground state's largest spin moment from 0.46 to 0.13 μB."]}, "run_times": {"this_property": ["Our DFT code, r²SCAN single point with Bader charges (10 atoms, 1,024 k-points, spin-polarised): 55 s on 4 vCPUs (Intel Xeon)."]}}